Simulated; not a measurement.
{"formula": "BaSr2Te3", "space_group": "Immm", "property": "orbital make-up of the electronic states", "method": {"name": "r²SCAN+rVV10, with Löwdin's projections of the states", "program": "our DFT code", "known_error": "In our tests on 61 crystals, our DFT code and VASP agreed within 0.05 eV on a centre and 1 point on a share nine times in ten, but another choice of orbitals often changes a share by 10 to 60% of itself, and typically moves a centre by 0.1 eV, or by 0.3 for an early metal's d and 0.7 for a metal's p."}, "notes": ["Our DFT code projects the states on free atoms' orbitals, made orthogonal by Löwdin's method, and our own script averages over energy, so counts and shares are approximate.", "A shell's centre is the mean energy of the middle 80% of its filled states, over all its element's atoms, and its marks are the means around their 10% and 90% points. Its count includes its share of the bonds, so a formally empty shell has one too.", "Energies are from the valence-band top, and states are counted down to −17 eV. A shell may have gaps between its marks, so its centre is a mean and needn't be a level. Weight in a distant band can pull a mark far out, and the centre too.", "The shares of the highest filled and the lowest empty state are means over any states that are degenerate with them. Those within 0.3 eV can differ, since a flatter band nearby can outweigh that state.", "The rest of the states lies in shells that aren't named, such as most elements' outer s, or in no orbital, as between the atoms. Most metals' empty p shells aren't projected on, so their neighbours' counts and shares take in part of that weight.", "The empty d shells of Ba and Sr are projected on for the shares, and not for the counts.", "The d shells of Ba and Sr are wide enough to take in part of the neighbours' states, so their weight in the filled states can be too high.", "These states are calculated without spin–orbit coupling, which would split Ba 5p and Te 5p.", "The remaining notes are on the crystal's structure and ground state.", "The gap in r²SCAN+rVV10 is typically 20 to 30% too narrow, by our tests.", "With spin–orbit coupling a gap in r²SCAN+rVV10 is usually too narrow, so it needn't be nearer the real one than the gap without."], "caution": "The crystal's structure or ground state is in some doubt; see the notes after the results.", "values": {"filled_shells": {"Ba 5p": {"electrons_per_atom": 6.0, "centre_eV": -12.55, "lower_mark_eV": -12.6, "upper_mark_eV": -11.9}, "Te 5s": {"electrons_per_atom": 1.8, "centre_eV": -9.56, "lower_mark_eV": -9.9, "upper_mark_eV": -9.4}, "Te 5p": {"electrons_per_atom": 5.4, "centre_eV": -1.18, "lower_mark_eV": -2.1, "upper_mark_eV": -0.6}}, "shares_within_0.3_eV_of_the_valence_band_top_percent": {"Te 5p": 92, "Sr 4d": 4, "Ba 5d": 2, "the rest": 2}, "shares_within_0.3_eV_of_the_conduction_band_bottom_percent": {"Sr 4d": 55, "Ba 5d": 39, "Te 5p": 2, "the rest": 3}, "shares_of_the_highest_filled_state_percent": {"Te 5p": 98, "the rest": 2}, "shares_of_the_lowest_empty_state_percent": {"Sr 4d": 56, "Ba 5d": 41, "the rest": 3}}, "structure": {"cell": {"a": 4.791, "b": 6.804, "c": 14.397}, "sites": [["Ba", "2a", 0, 0, 0], ["Sr", "4i", 0, 0, 0.3342], ["Te", "2d", 0.5, 0, 0.5], ["Te", "4j", 0.5, 0, 0.1739]], "relaxed_in": "r²SCAN+rVV10", "starting_structure": "a calculated one from the Alexandria database"}, "ground_state": {"method": "r²SCAN+rVV10", "program": "our DFT code", "energy_above_hull_meV_per_atom": 12, "magnetic_order": "none"}, "notes_on_the_results": {"notes": ["The highest energy at which Ba 5p holds most of the states is −12.38 eV, and the next band begins 2.30 eV above that.", "The remaining notes are on the crystal's structure and ground state.", "Another structure of this formula, one from OQMD in space group P-3m1, lies 6 meV per atom below the crystal."]}, "run_times": {"this_property": ["Our DFT code, r²SCAN+rVV10 single point with density of states, 2 runs (6 atoms, 6×6×6 k-mesh, 12×12×12 k-mesh for the density of states): 21 to 26 s each on 16 vCPUs (AMD EPYC).", "Of these, the runs added for the analysis of the shells (methods run: r²SCAN+rVV10) used 6.9 vCPU-minutes.", "Of these, the runs added for the analysis of the band edges (methods run: r²SCAN+rVV10) used 5.6 vCPU-minutes.", "A calculation may also rest on runs that weren't added for it."]}}